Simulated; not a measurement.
{"formula": "CeHf7O16", "space_group": "P1", "property": "band gap", "method": {"name": "HSE06, without phonons or spin–orbit coupling, but for the values that name the coupling", "program": "dft", "known_error": "In our three tests on gaps that end in an empty f level, HSE06 without spin–orbit coupling lay 0 to 1.1 eV above the measured optical gap."}, "notes": ["Whether the gap is direct is left open, since the calculated cell is nearly 2 copies of a smaller one, whose bands it folds together.", "The change that spin–orbit coupling makes to the gap is from HSE06 made self-consistent with it."], "caution": "The crystal's structure or ground state is in some doubt; see the notes after the results.", "structure": {"cell": {"a": 7.175, "b": 7.263, "c": 7.323, "alpha": 60.39, "beta": 60.82, "gamma": 89.68}, "sites": [["Ce", "1a", 0.0023, 0.0022, -0.0019], ["Hf", "1a", 0.0262, 0.5426, 0.9484], ["Hf", "1a", 0.0468, 0.026, 0.4463], ["Hf", "1a", 0.4942, 0.0048, 0.5104], ["Hf", "1a", 0.5095, 0.4938, 0.0093], ["Hf", "1a", 0.522, 0.0413, 0.9453], ["Hf", "1a", 0.5367, 0.5188, 0.4494], ["Hf", "1a", 0.9918, 0.5157, 0.5098], ["O", "1a", 0.0025, 0.3403, 0.8346], ["O", "1a", 0.1247, 0.8931, 0.7357], ["O", "1a", 0.1734, 0.8742, 0.2228], ["O", "1a", 0.1776, 0.3576, 0.1166], ["O", "1a", 0.3072, 0.4824, 0.3537], ["O", "1a", 0.3712, 0.6757, 0.6178], ["O", "1a", 0.4018, 0.1703, 0.697], ["O", "1a", 0.4065, 0.116, 0.2439], ["O", "1a", 0.4896, 0.8112, 0.8515], ["O", "1a", 0.6162, 0.3974, 0.7494], ["O", "1a", 0.6561, 0.8439, 0.1289], ["O", "1a", 0.6726, 0.3887, 0.2016], ["O", "1a", 0.8153, 0.0088, 0.3499], ["O", "1a", 0.8731, 0.1701, 0.6353], ["O", "1a", 0.8761, 0.6771, 0.7083], ["O", "1a", 0.8963, 0.6036, 0.2544]], "relaxed_in": "r²SCAN", "starting_structure": "an ordered model of a disordered alloy, made by putting other elements into a structure from the Materials Project or the Crystallography Open Database and relaxing it with the learned potential PET-OMat"}, "values": {"band_gap_eV": 3.68, "gap_type": null, "least_direct_gap_eV": null, "band_gap_with_spin_orbit_eV": 3.56}, "ground_state": {"method": "r²SCAN", "program": "dft", "energy_above_hull_meV_per_atom": 44, "band_gap_eV": 2.15, "band_gap_with_spin_orbit_eV": 2.04, "magnetic_order": "none"}, "notes_on_the_results": {"notes": ["The remaining notes are on the crystal's structure and ground state.", "The ground state's band edges weren't searched for again with spin–orbit coupling, so its gap with that may be too wide."]}, "run_times": {"this_property": ["HSE06 single point with band energies, 2 runs (24 atoms): 2.5 min (3×3×3 k-mesh, bands at 1 k-point) and 6.2 min (36 k-points, bands at 6 k-points) on 16 vCPUs (AMD EPYC).", "HSE06+SOC single point with band energies (24 atoms, 3×3×3 k-mesh, bands at 1 k-point): 19 min on 16 vCPUs (AMD EPYC).", "Together these used 7.4 vCPU-hours."]}}